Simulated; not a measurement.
{"material": "amorphous Ti₀.₉Dy₀.₁O₁.₉₅ on Ga₂AsP", "family": "amorphous insulators on silicon, germanium and other cubic channels", "design": {"channel": "Ga2AsP", "host": "Ti", "guest": "Dy", "share": 0.1, "nitrogen": 0}, "what": "one periodic stack of amorphous Ti₀.₉Dy₀.₁O₁.₉₅ and Ga₂AsP(001), with two interfaces", "formula": "Dy4Ga48Ti38As20O94P20", "method": "A stack is periodic, with two abrupt interfaces on Ga₂AsP(001), and has no native oxide, interlayer, hydrogen or fixed charge. Both of the channel's faces end in Ga. The insulator has just enough extra anions to take the electrons of the faces' cut bonds. The channel is an unstrained, ordered cell of eight atoms, and not a random alloy. The insulator was melted and quenched between the faces by the learned potential PET-MAD, with every mass set to 25 u, under restraints that keep the channel whole, its back bonds free of anions, the anions apart and the film unpolarised. Then r²SCAN relaxed it for up to about eight steps at one k-point, with the channel's inner planes held, and lined up the two sides by the potentials at their atoms. The insulator's edges are medians over 6 cells of the glass alone, which PET-MAD quenched and r²SCAN relaxed. They are from PBE0 with 1/ε∞ of exact exchange, in one snapshot of PET-MAD's zero-point and 300 K vibrations. The channel's edges are HSE06's at r²SCAN's lattice, with the valence edge raised as spin–orbit coupling raises r²SCAN's. The code is our DFT code, but for the channel's lattice and spin–orbit shift and the glass's ε∞, which are VASP's.", "check_against_measurements": {"summary": "This method failed its check, against internal photoemission from one group on 12 channels and photoemission from seven groups on silicon. Between channels, a change in the insulator's conduction edge over the channel's valence edge was 0.68 eV off (root mean square), where 0.5 was allowed and predicting no change gives 0.70. A change of insulator was 0.69 eV off for electrons, against 0.64, and 0.87 for holes, against 0.92. Without silica, both were about twice as far off as predicting no change. Against internal photoemission, the conduction edges of insulators other than silica lay 0.5 eV too low on silicon, on average, and 0.5 eV too high on germanium. Barriers for holes were 0.7 eV too high on average, and Al₂O₃'s and HfO₂'s on silicon 0.9 to 2.3 eV too high. Nine of the alloy channels weren't compared, SiGe among them. The channel's gap, which the barrier for electrons subtracts, is unchecked, as are the density, the permittivity and the bonds.", "properties": {}}, "known_limit": "Where our DFT code holds a lanthanide's 4f shell in the core, it uses pslibrary's PAW files with an added f projector. That projector was set by agreement with VASP, so a repeat in VASP isn't wholly independent.", "caveats": ["The potential feels no long-range field, and it sets where the ions near the interface end up, and so the interface's dipole. Melting eight pairs again in r²SCAN moved their mean barriers by up to 0.7 eV, and the standard errors leave that out.", "A stack has a gap if r²SCAN gives it over 0.3 eV at its one k-point. The others are averaged in, and the mean is unsound if they are the majority.", "The learned potential treated Dy as Y. DFT has Dy with its 4f shell in the core, so the edges leave out any 4f levels.", "By our own rule, a cell is partly crystallised if its cations' strongest Bragg peak is over half a perfect crystal's. Glassy ones have 0.15 to 0.4 of it, and some lie between.", "The hybrid's gaps of these glasses can miss those of real films by about 2 eV either way. Silica's is 9.9 eV against a measured 8.9 (Afanas'ev and Stesmans, 2000)."], "this_stack": {"electron_barrier_ev": 0.105, "hole_barrier_ev": 2.634, "r2scan_gap_at_one_k_point_ev": 1.209}, "mean_of_all_stacks": {"electron_barrier_ev": 0.248, "hole_barrier_ev": 2.492, "percent_with_a_gap": 100.0}, "partly_crystallised": false, "strongest_bragg_peak_of_the_cations": 0.243, "mean_atom_of_the_channel_faces": {"bonds_to_insulator_anions": 2.0, "bonds_to_insulator_cations": 0.062, "bonds_along_the_face": 0.0, "share_with_under_four_bonds": 0.0}, "largest_force_left_ev_angstrom": 0.024, "quench_ps": 13.8, "structure_from_learned_potential": {"lattice_angstrom": [[11.115, 0.0, 0.0], [0.0, 11.115, 0.0], [0.0, 0.0, 31.371]], "sites_fractional": [["Ga", 0.9829, 0.962, 0.438], ["Ga", 0.2762, 0.2773, 0.4477], ["Ga", 0.0227, 0.5154, 0.4412], ["Ga", 0.2376, 0.7287, 0.4458], ["Ga", 0.4759, 0.932, 0.4509], ["Ga", 0.7967, 0.299, 0.4372], ["Ga", 0.5013, 0.486, 0.4347], ["Ga", 0.7173, 0.7167, 0.4472], ["P", 0.1353, 0.3752, 0.4], ["As", 0.3832, 0.114, 0.4082], ["P", 0.1274, 0.8619, 0.3973], ["As", 0.3697, 0.6185, 0.3969], ["P", 0.6338, 0.3718, 0.3935], ["As", 0.8821, 0.1266, 0.4008], ["P", 0.617, 0.8575, 0.3997], ["As", 0.8735, 0.6278, 0.4], ["Ga", 0.0106, 0.2505, 0.3553], ["Ga", 0.2471, 0.0019, 0.3575], ["Ga", 0.0018, 0.748, 0.3537], ["Ga", 0.2438, 0.4978, 0.3531], ["Ga", 0.5036, 0.2402, 0.3561], ["Ga", 0.7417, 0.9986, 0.357], ["Ga", 0.4993, 0.7434, 0.3534], ["Ga", 0.7487, 0.5055, 0.3531], ["P", 0.125, 0.125, 0.31], ["As", 0.375, 0.375, 0.31], ["P", 0.125, 0.625, 0.31], ["As", 0.375, 0.875, 0.31], ["P", 0.625, 0.125, 0.31], ["As", 0.875, 0.375, 0.31], ["P", 0.625, 0.625, 0.31], ["As", 0.875, 0.875, 0.31], ["Ga", 0.0044, 0.0, 0.2657], ["Ga", 0.2456, 0.25, 0.2657], ["Ga", 0.0044, 0.5, 0.2657], ["Ga", 0.2456, 0.75, 0.2657], ["Ga", 0.5044, 0.0, 0.2657], ["Ga", 0.7456, 0.25, 0.2657], ["Ga", 0.5044, 0.5, 0.2657], ["Ga", 0.7456, 0.75, 0.2657], ["P", 0.125, 0.375, 0.2214], ["As", 0.375, 0.125, 0.2214], ["P", 0.125, 0.875, 0.2214], ["As", 0.375, 0.625, 0.2214], ["P", 0.625, 0.375, 0.2214], ["As", 0.875, 0.125, 0.2214], ["P", 0.625, 0.875, 0.2214], ["As", 0.875, 0.625, 0.2214], ["Ga", 0.0044, 0.25, 0.1772], ["Ga", 0.2456, 0.0, 0.1772], ["Ga", 0.0044, 0.75, 0.1772], ["Ga", 0.2456, 0.5, 0.1772], ["Ga", 0.5044, 0.25, 0.1772], ["Ga", 0.7456, 0.0, 0.1772], ["Ga", 0.5044, 0.75, 0.1772], ["Ga", 0.7456, 0.5, 0.1772], ["P", 0.125, 0.125, 0.1329], ["As", 0.375, 0.375, 0.1329], ["P", 0.125, 0.625, 0.1329], ["As", 0.375, 0.875, 0.1329], ["P", 0.625, 0.125, 0.1329], ["As", 0.875, 0.375, 0.1329], ["P", 0.625, 0.625, 0.1329], ["As", 0.875, 0.875, 0.1329], ["Ga", 0.0016, 0.9998, 0.0876], ["Ga", 0.2458, 0.2502, 0.0906], ["Ga", 0.9975, 0.5015, 0.088], ["Ga", 0.2449, 0.7539, 0.0878], ["Ga", 0.5039, 0.0015, 0.0885], ["Ga", 0.7458, 0.2505, 0.0872], ["Ga", 0.5014, 0.5077, 0.0901], ["Ga", 0.7511, 0.7473, 0.0861], ["P", 0.1249, 0.3762, 0.0488], ["As", 0.372, 0.1267, 0.0458], ["P", 0.1186, 0.8698, 0.0423], ["As", 0.3892, 0.6437, 0.0443], ["P", 0.6155, 0.3814, 0.0465], ["As", 0.8864, 0.1347, 0.0429], ["P", 0.6334, 0.8849, 0.0439], ["As", 0.8691, 0.614, 0.0362], ["Ga", 0.04, 0.2392, 0.9983], ["Ga", 0.2305, 0.0137, 0.0028], ["Ga", 0.0333, 0.7145, 0.9977], ["Ga", 0.2519, 0.5044, 0.0122], ["Ga", 0.4632, 0.2879, 0.0062], ["Ga", 0.7527, 0.0169, 0.0004], ["Ga", 0.5402, 0.7523, 0.9965], ["Ga", 0.711, 0.4983, 0.9934], ["O", 0.3696, 0.8126, 0.474], ["O", 0.6052, 0.6145, 0.9698], ["Ti", 0.372, 0.3757, 0.9216], ["Ti", 0.7384, 0.0148, 0.6628], ["O", 0.801, 0.9981, 0.7157], ["O", 0.4945, 0.2361, 0.6638], ["O", 0.729, 0.7265, 0.5106], ["O", 0.874, 0.5512, 0.5583], ["Ti", 0.7629, 0.9146, 0.5073], ["O", 0.1361, 0.1228, 0.9776], ["O", 0.3357, 0.072, 0.6067], ["Ti", 0.2654, 0.8956, 0.6095], ["O", 0.9762, 0.3317, 0.9565], ["O", 0.3728, 0.6919, 0.9202], ["O", 0.4105, 0.5763, 0.539], ["O", 0.9901, 0.9483, 0.7967], ["O", 0.9712, 0.7934, 0.6197], ["O", 0.372, 0.8998, 0.6637], ["O", 0.7956, 0.9073, 0.9594], ["O", 0.7476, 0.6008, 0.642], ["Ti", 0.4187, 0.1327, 0.5596], ["O", 0.5665, 0.6804, 0.8562], ["Ti", 0.9941, 0.9526, 0.5902], ["O", 0.474, 0.4967, 0.7893], ["Ti", 0.1014, 0.0969, 0.6831], ["O", 0.3244, 0.2511, 0.8868], ["O", 0.1517, 0.8923, 0.5697], ["O", 0.5774, 0.4823, 0.697], ["O", 0.3485, 0.3167, 0.7449], ["O", 0.4014, 0.3849, 0.472], ["O", 0.7273, 0.3366, 0.8138], ["O", 0.3373, 0.3894, 0.9824], ["Ti", 0.6228, 0.318, 0.6943], ["Ti", 0.438, 0.188, 0.7648], ["O", 0.6263, 0.7963, 0.5875], ["O", 0.4202, 0.9935, 0.8831], ["O", 0.3569, 0.2885, 0.5628], ["O", 0.3259, 0.5905, 0.7127], ["O", 0.016, 0.7132, 0.9384], ["O", 0.7672, 0.8412, 0.7828], ["O", 0.2162, 0.4987, 0.7927], ["O", 0.579, 0.144, 0.5588], ["O", 0.1036, 0.0228, 0.7366], ["O", 0.0215, 0.2036, 0.6438], ["Ti", 0.0601, 0.761, 0.6671], ["Ti", 0.4347, 0.4224, 0.532], ["O", 0.0763, 0.9794, 0.4849], ["O", 0.83, 0.0963, 0.8059], ["Ti", 0.7107, 0.8583, 0.9151], ["O", 0.5499, 0.8211, 0.9374], ["O", 0.5811, 0.2133, 0.8807], ["Dy", 0.4995, 0.7516, 0.5289], ["O", 0.842, 0.8865, 0.459], ["O", 0.2198, 0.7361, 0.6378], ["Ti", 0.6695, 0.2528, 0.9312], ["Ti", 0.3242, 0.7328, 0.6834], ["O", 0.0694, 0.2993, 0.8761], ["Ti", 0.8342, 0.9312, 0.8235], ["O", 0.882, 0.8881, 0.5524], ["O", 0.8596, 0.0061, 0.6259], ["Ti", 0.7142, 0.2098, 0.534], ["O", 0.4907, 0.7055, 0.6612], ["Ti", 0.1658, 0.0731, 0.5159], ["O", 0.5674, 0.0119, 0.6447], ["O", 0.9179, 0.4131, 0.6396], ["O", 0.9467, 0.8353, 0.8626], ["O", 0.9189, 0.5131, 0.889], ["Ti", 0.3727, 0.8746, 0.9192], ["Ti", 0.979, 0.1089, 0.7706], ["O", 0.6794, 0.1344, 0.969], ["Ti", 0.7972, 0.8291, 0.7246], ["O", 0.7797, 0.6504, 0.7195], ["O", 0.1946, 0.8, 0.7145], ["Dy", 0.8094, 0.721, 0.5857], ["O", 0.727, 0.9538, 0.8688], ["O", 0.5892, 0.9185, 0.4968], ["Ti", 0.4157, 0.0967, 0.6677], ["Ti", 0.171, 0.1997, 0.8485], ["O", 0.5857, 0.258, 0.7425], ["Ti", 0.1853, 0.6517, 0.8106], ["O", 0.4208, 0.0732, 0.7254], ["O", 0.828, 0.3062, 0.5597], ["O", 0.3378, 0.0514, 0.5198], ["O", 0.0762, 0.1029, 0.5663], ["O", 0.0626, 0.6931, 0.7762], ["O", 0.3512, 0.6946, 0.8065], ["Ti", 0.1101, 0.8921, 0.8583], ["Ti", 0.6147, 0.6386, 0.6968], ["O", 0.1804, 0.2164, 0.4903], ["Ti", 0.8859, 0.2699, 0.674], ["O", 0.5476, 0.1337, 0.8099], ["O", 0.7728, 0.7107, 0.9046], ["Ti", 0.8521, 0.5412, 0.6788], ["O", 0.0921, 0.3878, 0.5746], ["O", 0.9647, 0.1948, 0.7192], ["O", 0.2117, 0.8396, 0.9029], ["O", 0.7983, 0.3906, 0.7039], ["O", 0.2456, 0.4935, 0.913], ["O", 0.5893, 0.4092, 0.5436], ["Ti", 0.2023, 0.6448, 0.9192], ["Dy", 0.1812, 0.2385, 0.603], ["Ti", 0.3408, 0.4741, 0.7557], ["O", 0.2445, 0.1644, 0.6717], ["O", 0.7859, 0.0762, 0.5153], ["O", 0.6973, 0.2907, 0.4844], ["O", 0.5031, 0.2857, 0.9497], ["O", 0.4856, 0.4818, 0.9012], ["O", 0.1306, 0.0518, 0.8673], ["Ti", 0.9388, 0.4135, 0.5813], ["O", 0.8058, 0.2395, 0.8901], ["Ti", 0.5317, 0.6326, 0.9094], ["O", 0.1899, 0.8486, 0.8107], ["Ti", 0.0924, 0.8494, 0.7583], ["O", 0.8904, 0.4214, 0.4649], ["Ti", 0.7092, 0.2048, 0.8343], ["Ti", 0.444, 0.1388, 0.8576], ["Ti", 0.5305, 0.8489, 0.6311], ["O", 0.077, 0.1996, 0.7997], ["O", 0.693, 0.8366, 0.6749], ["O", 0.3424, 0.9287, 0.9703], ["O", 0.4068, 0.8426, 0.5851], ["Ti", 0.503, 0.6517, 0.8006], ["O", 0.326, 0.166, 0.8141], ["O", 0.1146, 0.6565, 0.8653], ["O", 0.5595, 0.7014, 0.7473], ["Ti", 0.932, 0.6739, 0.8916], ["O", 0.7345, 0.3963, 0.9492], ["O", 0.9625, 0.8257, 0.7144], ["O", 0.6066, 0.5851, 0.4662], ["Dy", 0.7426, 0.4884, 0.509], ["O", 0.1102, 0.9637, 0.6466], ["O", 0.0039, 0.6144, 0.6766], ["O", 0.1721, 0.6221, 0.9803], ["O", 0.7396, 0.1957, 0.6659], ["Ti", 0.9316, 0.3502, 0.903], ["O", 0.1262, 0.622, 0.4673]]}, "structure_after_r2scan": {"lattice_angstrom": [[11.115, 0.0, 0.0], [0.0, 11.115, 0.0], [0.0, 0.0, 31.371]], "sites_fractional": [["Ga", 0.9789, 0.965, 0.4382], ["Ga", 0.2727, 0.284, 0.4465], ["Ga", 0.019, 0.5168, 0.4405], ["Ga", 0.2373, 0.7311, 0.4449], ["Ga", 0.4728, 0.9368, 0.4496], ["Ga", 0.7938, 0.3018, 0.4365], ["Ga", 0.5019, 0.487, 0.4343], ["Ga", 0.7145, 0.7203, 0.4473], ["P", 0.1324, 0.3773, 0.3989], ["As", 0.38, 0.1173, 0.4084], ["P", 0.1253, 0.8653, 0.3979], ["As", 0.37, 0.6198, 0.3968], ["P", 0.6324, 0.3722, 0.3926], ["As", 0.8791, 0.1282, 0.4007], ["P", 0.6146, 0.8593, 0.3995], ["As", 0.8711, 0.6315, 0.4], ["Ga", 0.0094, 0.2496, 0.355], ["Ga", 0.2461, 0.0028, 0.3574], ["Ga", 0.0025, 0.7489, 0.3537], ["Ga", 0.2437, 0.4989, 0.3528], ["Ga", 0.5024, 0.2397, 0.3558], ["Ga", 0.7407, 0.9985, 0.3571], ["Ga", 0.4997, 0.7436, 0.3532], ["Ga", 0.7485, 0.5064, 0.353], ["P", 0.125, 0.125, 0.31], ["As", 0.375, 0.375, 0.31], ["P", 0.125, 0.625, 0.31], ["As", 0.375, 0.875, 0.31], ["P", 0.625, 0.125, 0.31], ["As", 0.875, 0.375, 0.31], ["P", 0.625, 0.625, 0.31], ["As", 0.875, 0.875, 0.31], ["Ga", 0.0044, 0.0, 0.2657], ["Ga", 0.2456, 0.25, 0.2657], ["Ga", 0.0044, 0.5, 0.2657], ["Ga", 0.2456, 0.75, 0.2657], ["Ga", 0.5044, 0.0, 0.2657], ["Ga", 0.7456, 0.25, 0.2657], ["Ga", 0.5044, 0.5, 0.2657], ["Ga", 0.7456, 0.75, 0.2657], ["P", 0.125, 0.375, 0.2214], ["As", 0.375, 0.125, 0.2214], ["P", 0.125, 0.875, 0.2214], ["As", 0.375, 0.625, 0.2214], ["P", 0.625, 0.375, 0.2214], ["As", 0.875, 0.125, 0.2214], ["P", 0.625, 0.875, 0.2214], ["As", 0.875, 0.625, 0.2214], ["Ga", 0.0044, 0.25, 0.1772], ["Ga", 0.2456, 0.0, 0.1772], ["Ga", 0.0044, 0.75, 0.1772], ["Ga", 0.2456, 0.5, 0.1772], ["Ga", 0.5044, 0.25, 0.1772], ["Ga", 0.7456, 0.0, 0.1772], ["Ga", 0.5044, 0.75, 0.1772], ["Ga", 0.7456, 0.5, 0.1772], ["P", 0.125, 0.125, 0.1329], ["As", 0.375, 0.375, 0.1329], ["P", 0.125, 0.625, 0.1329], ["As", 0.375, 0.875, 0.1329], ["P", 0.625, 0.125, 0.1329], ["As", 0.875, 0.375, 0.1329], ["P", 0.625, 0.625, 0.1329], ["As", 0.875, 0.875, 0.1329], ["Ga", 0.0023, 0.9994, 0.0879], ["Ga", 0.2453, 0.2499, 0.0908], ["Ga", 0.9967, 0.5024, 0.0881], ["Ga", 0.2452, 0.7537, 0.088], ["Ga", 0.5037, 0.0015, 0.0887], ["Ga", 0.7458, 0.2498, 0.0875], ["Ga", 0.5027, 0.507, 0.0899], ["Ga", 0.7502, 0.7474, 0.0863], ["P", 0.1237, 0.3759, 0.0488], ["As", 0.3713, 0.1263, 0.0455], ["P", 0.1193, 0.8705, 0.0419], ["As", 0.3889, 0.6427, 0.0439], ["P", 0.6164, 0.3803, 0.0458], ["As", 0.8859, 0.1335, 0.0429], ["P", 0.6319, 0.884, 0.0437], ["As", 0.8671, 0.6137, 0.0359], ["Ga", 0.039, 0.238, 0.9991], ["Ga", 0.2282, 0.0164, 0.0023], ["Ga", 0.0305, 0.7163, 0.9981], ["Ga", 0.25, 0.505, 0.0123], ["Ga", 0.4617, 0.2883, 0.0066], ["Ga", 0.7525, 0.0147, 0.0007], ["Ga", 0.538, 0.7495, 0.9968], ["Ga", 0.7106, 0.4975, 0.9923], ["O", 0.3689, 0.817, 0.4731], ["O", 0.6037, 0.6138, 0.9687], ["Ti", 0.3699, 0.3768, 0.9223], ["Ti", 0.7261, 0.0209, 0.6634], ["O", 0.7861, 0.003, 0.7165], ["O", 0.4835, 0.2423, 0.6634], ["O", 0.7208, 0.7333, 0.5117], ["O", 0.8643, 0.5565, 0.5591], ["Ti", 0.7561, 0.9198, 0.5071], ["O", 0.1353, 0.1253, 0.976], ["O", 0.3243, 0.0775, 0.6079], ["Ti", 0.2581, 0.901, 0.6108], ["O", 0.9705, 0.3327, 0.9584], ["O", 0.3691, 0.6913, 0.92], ["O", 0.4081, 0.5827, 0.5371], ["O", 0.9881, 0.9555, 0.7998], ["O", 0.9597, 0.8, 0.6213], ["O", 0.3619, 0.9058, 0.6645], ["O", 0.7961, 0.9048, 0.9593], ["O", 0.739, 0.6081, 0.6423], ["Ti", 0.407, 0.1406, 0.5609], ["O", 0.5532, 0.6842, 0.8553], ["Ti", 0.9859, 0.9572, 0.5911], ["O", 0.4707, 0.4977, 0.7887], ["Ti", 0.0904, 0.1022, 0.6846], ["O", 0.3208, 0.2512, 0.8871], ["O", 0.1394, 0.8939, 0.5726], ["O", 0.5678, 0.4891, 0.6954], ["O", 0.3414, 0.3247, 0.7449], ["O", 0.3981, 0.3891, 0.4714], ["O", 0.7236, 0.3386, 0.8136], ["O", 0.3365, 0.3906, 0.9822], ["Ti", 0.6106, 0.3244, 0.6941], ["Ti", 0.4299, 0.1952, 0.7656], ["O", 0.6171, 0.8041, 0.588], ["O", 0.4172, 0.9912, 0.8806], ["O", 0.3453, 0.2956, 0.5634], ["O", 0.3142, 0.5931, 0.7128], ["O", 0.0092, 0.7133, 0.9387], ["O", 0.7645, 0.8456, 0.7841], ["O", 0.2021, 0.4957, 0.7932], ["O", 0.567, 0.1473, 0.5571], ["O", 0.0938, 0.0279, 0.7382], ["O", 0.0103, 0.2105, 0.6464], ["Ti", 0.049, 0.7684, 0.6686], ["Ti", 0.4262, 0.4273, 0.5312], ["O", 0.0703, 0.9899, 0.4852], ["O", 0.8257, 0.0989, 0.8074], ["Ti", 0.7074, 0.8573, 0.9161], ["O", 0.5466, 0.8205, 0.9371], ["O", 0.5764, 0.2147, 0.8804], ["Dy", 0.4939, 0.7603, 0.529], ["O", 0.8376, 0.8901, 0.4595], ["O", 0.2089, 0.7414, 0.6398], ["Ti", 0.6653, 0.2515, 0.9315], ["Ti", 0.313, 0.7387, 0.6853], ["O", 0.0619, 0.2994, 0.8787], ["Ti", 0.8305, 0.9343, 0.8255], ["O", 0.8753, 0.8947, 0.553], ["O", 0.8475, 0.012, 0.6269], ["Ti", 0.7035, 0.2142, 0.533], ["O", 0.4795, 0.7117, 0.6618], ["Ti", 0.1551, 0.0903, 0.5153], ["O", 0.5559, 0.0186, 0.645], ["O", 0.9047, 0.4177, 0.641], ["O", 0.9441, 0.8374, 0.8636], ["O", 0.9132, 0.5123, 0.8903], ["Ti", 0.3713, 0.8745, 0.9186], ["Ti", 0.977, 0.1163, 0.7738], ["O", 0.6796, 0.1311, 0.9679], ["Ti", 0.7875, 0.8361, 0.7257], ["O", 0.7693, 0.6578, 0.7198], ["O", 0.1853, 0.8068, 0.7162], ["Dy", 0.8002, 0.7272, 0.5856], ["O", 0.7219, 0.9544, 0.8697], ["O", 0.5846, 0.9255, 0.4961], ["Ti", 0.4042, 0.1028, 0.6688], ["Ti", 0.1678, 0.2061, 0.852], ["O", 0.5772, 0.2669, 0.7426], ["Ti", 0.1717, 0.6492, 0.8107], ["O", 0.4115, 0.0789, 0.7264], ["O", 0.8148, 0.3156, 0.5585], ["O", 0.3245, 0.0629, 0.5206], ["O", 0.0709, 0.1101, 0.5675], ["O", 0.051, 0.6965, 0.7765], ["O", 0.3374, 0.6884, 0.8014], ["Ti", 0.1058, 0.8956, 0.8598], ["Ti", 0.6048, 0.6455, 0.6969], ["O", 0.1707, 0.2309, 0.4888], ["Ti", 0.8748, 0.2765, 0.6776], ["O", 0.5433, 0.1382, 0.8092], ["O", 0.766, 0.7099, 0.9029], ["Ti", 0.8419, 0.5479, 0.6798], ["O", 0.0783, 0.3908, 0.5754], ["O", 0.9525, 0.2002, 0.7223], ["O", 0.2088, 0.837, 0.902], ["O", 0.7873, 0.3984, 0.7055], ["O", 0.2446, 0.4938, 0.9127], ["O", 0.5802, 0.408, 0.5414], ["Ti", 0.1981, 0.6443, 0.9198], ["Dy", 0.1707, 0.2458, 0.6051], ["Ti", 0.3309, 0.4813, 0.7575], ["O", 0.2339, 0.1695, 0.673], ["O", 0.78, 0.0824, 0.5153], ["O", 0.6915, 0.2929, 0.4832], ["O", 0.5009, 0.2848, 0.9497], ["O", 0.4834, 0.4814, 0.9009], ["O", 0.1297, 0.0548, 0.8682], ["Ti", 0.9256, 0.4183, 0.5828], ["O", 0.8011, 0.2375, 0.8901], ["Ti", 0.5279, 0.6327, 0.9092], ["O", 0.1832, 0.8474, 0.8114], ["Ti", 0.085, 0.8553, 0.7611], ["O", 0.8856, 0.4235, 0.4643], ["Ti", 0.7044, 0.2077, 0.8348], ["Ti", 0.4406, 0.1394, 0.8572], ["Ti", 0.5227, 0.8545, 0.6324], ["O", 0.0768, 0.2068, 0.8014], ["O", 0.6812, 0.8423, 0.6745], ["O", 0.338, 0.933, 0.9681], ["O", 0.397, 0.8479, 0.5855], ["Ti", 0.493, 0.6535, 0.8001], ["O", 0.3222, 0.1711, 0.8141], ["O", 0.1068, 0.653, 0.8658], ["O", 0.5491, 0.7071, 0.7474], ["Ti", 0.927, 0.6727, 0.892], ["O", 0.7348, 0.3959, 0.9473], ["O", 0.9522, 0.8325, 0.7157], ["O", 0.6092, 0.5855, 0.4647], ["Dy", 0.7384, 0.4888, 0.509], ["O", 0.0992, 0.9707, 0.6485], ["O", 0.9943, 0.6203, 0.6775], ["O", 0.1691, 0.6225, 0.9798], ["O", 0.7296, 0.2026, 0.6671], ["Ti", 0.9213, 0.3506, 0.9058], ["O", 0.126, 0.6227, 0.4649]]}, "definitions": "The barrier for holes is the channel's valence edge less the insulator's, and that for electrons is the insulator's conduction edge less the channel's. By our own rule, the glass's valence edge passes over one filled level for every 20 anions, which in oxides usually puts it 0.2 to 0.7 eV under the highest, and with nitrogen can put it further. Its conduction edge passes over up to as many empty levels that are spread over fewer than ten atoms.", "run_times": ["r²SCAN and HSE06 on the channel's crystal in our DFT code (8 atoms): 49 s on 16 vCPUs (AMD EPYC).", "melt, quench and vibrations of the glass with PET-MAD, 6 runs (106 atoms): 1,213 to 2,264 s each on 4 vCPUs (AMD EPYC, Intel Xeon).", "r²SCAN relaxation of the glass in our DFT code, 6 runs (106 atoms): 212 to 437 s each on 16 vCPUs (AMD EPYC, Intel Xeon).", "levels of the glass in our DFT code, once with HSE06 and twice with dielectric-dependent PBE0, 6 runs (106 atoms): 451 to 888 s each on 16 vCPUs (AMD EPYC, Intel Xeon).", "melt and quench of the insulator on the channel with PET-MAD, 10 runs (224 atoms): 510 to 1,160 s each on 16 vCPUs (AMD EPYC, Intel Xeon).", "r²SCAN relaxation of the stack in our DFT code, 10 runs (224 atoms): 182 to 476 s each on 16 vCPUs (AMD EPYC, Intel Xeon)."]}